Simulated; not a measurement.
{"formula": "KAgPuS3", "space_group": "P2_1/m", "property": "relaxed structure and formation energy", "method": {"name": "r²SCAN+rVV10", "program": "dft", "known_error": "On compounds of Pa to Cm in our tests, with or without rVV10, it missed over 50 measured formation enthalpies by 0.07 to 0.08 eV per atom and 147 volumes by 2.2% on average."}, "notes": ["A learned potential took the relaxation's first steps, and DFT finished it. No distortion of lower symmetry was looked for, except any that an order of spins or orbitals brings, so the crystal may be unstable against one.", "The values with spin–orbit coupling rest on a further run, with no atom moved and the spins started along c. All the others leave it out. With Pa to Cm we haven't tested the coupling's effect on the formation energy against measurement, and it can differ much between functionals and between programs.", "The hull is built from a list of measured and predicted phases of these elements, in the same method. Most of those were relaxed by a learned potential and then loosely by DFT, which in a few left the potential's cell as it was.", "In our tests the cohesive energies of 22 transition metals missed by 0.4 eV per atom on average, and a compound carries its elements' errors in proportion.", "In our tests the cohesive energies of Th to Cm missed by up to 1 eV per atom.", "The density takes Pu's mass number as 244.", "A label such as S1 counts that element's sites, in the structure's order.", "The formation energy is relative to bcc K, fcc Ag, distorted δ-Pu (not its usual form, antiferromagnetic in r²SCAN+rVV10, unlike the real metal) and orthorhombic S₈.", "A partly filled 5f shell has several states in r²SCAN, and a calculation can end in one that is up to 0.1 eV per atom above the lowest, with another gap and another ranking of the magnetic orders.", "The moments on plutonium are the spins alone, without the orbital moment, which opposes the spin and is usually as large or larger. The real moments on plutonium, and their order, may be quite different, or they may vanish. With five 5f electrons plutonium's real moment is about 1 μB at most, and with six it is zero, so a larger spin here doesn't mean a larger real moment.", "Plutonium has no stable isotope, so this crystal is radioactive.", "Its gap is called direct or indirect in the zone of the magnetic cell, which is 4 times as large as the crystal's primitive cell and folds its bands. r²SCAN puts the filled 5f levels of plutonium too high and the empty ones too low, so the real gap may be much wider than r²SCAN's.", "r²SCAN+rVV10 can choose the wrong magnetic order, or give one to a crystal that really has none."], "caution": "Some of these results are doubtful; see the notes after them.", "values": {"formation_energy_eV_per_atom": -1.362, "energy_above_hull_meV_per_atom": 38, "cohesive_energy_eV_per_atom": 4.2, "band_gap_eV": 0.3, "gap_is_direct": true, "least_direct_gap_eV": 0.3, "density_g_per_cm3": 5.32, "volume_Å3_per_atom": 25.33, "magnetic_order": "antiferromagnetic", "kind_of_order_is_decided_in_this_method": false, "net_moment_μB_per_formula_unit": 0.0, "formation_energy_with_spin_orbit_eV_per_atom": -1.375, "band_gap_with_spin_orbit_eV": 0.31, "dimensions_of_bonding": 3, "is_polar": false, "nearest_neighbours_Å": {"Ag–S": 2.5, "Pu–S": 2.65, "K–S": 3.24}, "neighbours": {"K": "7 S at 3.24 to 3.41 Å", "Ag": "4 S (1 at 2.50, 2 at 2.58 and 1 at 2.66 Å), 2 Ag at 2.80 Å and 2 Pu at 3.32 Å [AgS₄ tetrahedron, angles 105 to 115°]", "Pu": "6 S at 2.65 to 2.75 Å and 2 Ag at 3.32 Å [PuS₆ octahedron, angles 82 to 98°]", "S1": "1 Ag at 2.50 Å, 2 Pu at 2.71 Å and 3 K (1 at 3.34 and 2 at 3.41 Å)", "S2": "3 Pu (1 at 2.73 and 2 at 2.75 Å) and 2 K at 3.24 Å", "S3": "3 Ag (2 at 2.58 and 1 at 2.66 Å), 1 Pu at 2.65 Å and 2 K at 3.32 Å"}, "shortest_distances_of_other_pairs_Å": {"K–Ag": 3.61}, "lowest_mixture_of_other_formulas": [{"formula": "KPuS2", "space_group": "R-3m", "share_of_atoms": 0.4, "formation_energy_eV_per_atom": -1.972, "structure_is_by_analogy": true}, {"formula": "KAg5S3", "space_group": "P-62c", "share_of_atoms": 0.3, "formation_energy_eV_per_atom": -0.383, "structure_is_from": "the Materials Project"}, {"formula": "KPu2S6", "space_group": "Immm", "share_of_atoms": 0.3, "formation_energy_eV_per_atom": -1.563, "structure_is_by_analogy": true}], "energy_above_that_mixture_meV_per_atom": 11}, "structure": {"cell": {"a": 8.387, "b": 4.101, "c": 9.173, "beta": 105.54}, "sites": [["K", "2e", 0.2118, 0.25, 0.2543], ["Ag", "2e", 0.0784, 0.25, 0.597], ["Pu", "2e", 0.6792, 0.25, 0.1551], ["S", "2e", 0.1213, 0.25, 0.8774], ["S", "2e", 0.54, 0.25, 0.8494], ["S", "2e", 0.7576, 0.25, 0.4547]], "relaxed_in": "r²SCAN+rVV10", "before_relaxation": {"source": "a calculated one from the Alexandria database", "space_group": "P2_1/m", "cell": {"a": 8.607, "b": 4.096, "c": 9.332, "beta": 106.57}, "sites": [["K", "2e", 0.2111, 0.25, 0.2505], ["Ag", "2e", 0.0789, 0.25, 0.5997], ["Pu", "2e", 0.6758, 0.25, 0.1522], ["S", "2e", 0.1289, 0.25, 0.8781], ["S", "2e", 0.5366, 0.25, 0.8529], ["S", "2e", 0.7616, 0.25, 0.4509]]}}, "notes_on_the_results": {"notes": ["The lowest orders lie so close that the rougher and the final runs rank them differently, so the kind of order isn't decided.", "Through its 4 S, Ag shares edges with 2 Ag and 2 Pu, and corners with 2 Ag (Ag–S–Ag 105°) and 1 Pu. Through its 6 S, Pu shares edges with 2 Ag and 4 Pu, and a corner with 1 Ag. That count leaves out K.", "The crystal lies 38 meV per atom above another structure of this formula, one built by analogy with a form of KAgNpS₃, in space group Cmcm. That structure has a formation energy of −1.400 eV per atom and 24.4 Å³ per atom, and is listed with 12 atoms in its primitive cell. On its own mesh of k-points, that structure's gap is 0.3 eV in r²SCAN+rVV10 (a full calculation may find another magnetic order, and a gap that differs by about 1 eV).", "In its magnetic order, a distortion shifts atoms by up to 0.02 Å, which is averaged out in the structure that is given.", "Spin–orbit coupling changes the gap by at most a third, and on average narrows the direct gaps by under a third of the least one, so the bands are taken not to be inverted by it. Its band edges weren't searched for again with spin–orbit coupling, so its gap with that may be too wide."]}, "run_times": {"relaxation_and_ground_state": ["The learned potential PET-OMat, first guess at the structure, which DFT may not use (12 atoms): 16 s on 4 vCPUs (Intel Xeon).", "r²SCAN+rVV10 single point (12 atoms, 36 k-points, spin-polarised): 2.6 min on 4 vCPUs (Intel Xeon).", "r²SCAN+rVV10 single point, 18 runs (spin-polarised): from 10 s (12 atoms, 72 k-points, light settings) to 40 min (48 atoms, 48 k-points) on 16 vCPUs, summing to 62 min.", "r²SCAN+rVV10 relaxation (12 atoms, 60 k-points, spin-polarised, 8 steps): 3.2 min on 16 vCPUs (Intel Xeon).", "r²SCAN+rVV10 relaxation (48 atoms, 18 k-points, spin-polarised, 6 steps): 59 min on 32 vCPUs (Intel Xeon).", "r²SCAN+rVV10 relaxation, with its SCF unconverged (48 atoms, 18 k-points, spin-polarised): 17 min on 16 vCPUs (Intel Xeon).", "r²SCAN+rVV10 single point with band energies, 3 runs (48 atoms, spin-polarised): from 4.9 min (12 k-points, bands at 14 k-points) to 16 min (48 k-points, bands at 104 k-points) on 16 vCPUs (AMD EPYC), summing to 37 min.", "r²SCAN+rVV10+SOC single point with band energies (48 atoms, 12 k-points, bands at 14 k-points): 42 min on 16 vCPUs (AMD EPYC).", "Together these used 75 vCPU-hours."]}}